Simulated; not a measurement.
{"formula": "Rb3NaMn2Br8", "space_group": "P-3m1", "property": "band gap", "method": {"name": "HSE06, without phonons or spin–orbit coupling", "program": "dft"}, "notes": ["Whether the gap is direct is judged in the zone of the magnetic cell, which is twice as large as the crystal's primitive cell and folds its bands.", "Excitations within a partly filled d shell can absorb light far below this gap.", "The remaining notes are on the crystal's structure and ground state.", "r²SCAN+U+rVV10 can choose the wrong magnetic order, or give one to a crystal that really has none."], "structure": {"cell": {"a": 7.639, "c": 9.653}, "sites": [["Rb", "1a", 0, 0, 0], ["Rb", "2d", "1/3", "2/3", 0.3953], ["Na", "1b", 0, 0, 0.5], ["Mn", "2d", "1/3", "2/3", 0.8063], ["Br", "2d", "1/3", "2/3", 0.0587], ["Br", "6i", 0.1639, 0.8361, 0.6896]], "relaxed_in": "r²SCAN+U+rVV10 (U = 1.7 eV on Mn)", "starting_structure": "a calculated one from the Alexandria database"}, "values": {"band_gap_eV": 4.72, "gap_type": "direct", "least_direct_gap_eV": 4.72, "sizes_of_the_largest_moments_within_atomic_spheres_μB": {"Mn": 4.37}}, "ground_state": {"method": "r²SCAN+U+rVV10", "program": "dft", "energy_above_hull_meV_per_atom": 60, "band_gap_eV": 4.1, "magnetic_order": "antiferromagnetic"}, "notes_on_the_results": {"on_the_method": {"known_error": "We have no test on such salts of divalent manganese, and in our tests on ten ionic halides without moments, to which it gave 4 to 6 eV, HSE06 was 1.1 to 2.6 eV narrower than the measured band gap."}}, "run_times": {"this_property": ["HSE06 single point with band energies (28 atoms, 8 k-points, bands at 4 k-points, spin-polarised): 87 s on 32 vCPUs (Intel Xeon)."]}}